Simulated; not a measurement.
{"formula": "C12H20N2NiO12", "space_group": "P-1", "property": "electric field gradients and quadrupole couplings", "method": {"name": "r²SCAN+U+rVV10 (U = 2.4 eV on Ni)", "program": "our DFT code", "known_error": "In our tests on 74 crystals, none a known magnet or with a U, 83 quadrupole couplings lay typically 10% from the measured ones, but small ones can be far off, and in four salts with nearly degenerate d orbitals Fe's Mössbauer splittings were mostly 1.6 to 3 times too large."}, "notes": ["The gradients are for atoms at rest. Vzz is the tensor's principal value of largest size. A coupling is the size of eQVzz/h, for the isotope's tabulated quadrupole moment Q (Stone, IAEA, INDC(NDS)-0833, 2021). A site's number counts its element's sites in the structure's order.", "The gradient at Ni is less sure than the known error says. In our repeats of gradients over 0.3 × 10²¹ V/m² that passed our other checks, our DFT code's and VASP's sizes differed by over a quarter at 17 of 48 sites of Ni and 12 of 44 of Ir, against 4% of all others.", "The gradients are those of the magnetic state, whose order, uneven filling of the orbitals or slight distortion can give a site a gradient or an asymmetry that the structure's symmetry forbids. Where it makes a site's atoms differ, the largest is given. An NQR line leaves out the hyperfine field of that order, which would split it.", "Our tests had no ²H, and no ¹⁴N in a molecule. Where water or a CH₃, NH₃ or NH₄ group turns, a measured coupling is an average, and can be far smaller.", "The remaining notes are on the crystal's structure and ground state.", "In our tests on oxides of divalent Mn or Ni, the gap in r²SCAN with a U was mostly too narrow, by up to 1.8 eV.", "r²SCAN+U+rVV10 can choose the wrong magnetic order, or give one to a crystal that really has none."], "caution": "Some of these results are doubtful; see the notes after them.", "values": {"sites": {"N": {"Vzz_1e21_V_per_m2": -3.17, "asymmetry": 0.77, "Vzz_axis": "at 89° to the line to its nearest atom, an H", "isotope": "14N", "quadrupole_coupling_size_MHz": 1.56, "highest_NQR_line_MHz": 1.48}, "H1": {"Vzz_1e21_V_per_m2": 2.78, "asymmetry": 0.06, "isotope": "2H", "quadrupole_coupling_size_MHz": 0.192, "highest_NQR_line_MHz": 0.147}, "H2": {"Vzz_1e21_V_per_m2": 2.71, "asymmetry": 0.18, "isotope": "2H", "quadrupole_coupling_size_MHz": 0.187, "highest_NQR_line_MHz": 0.149}, "H3": {"Vzz_1e21_V_per_m2": 2.75, "asymmetry": 0.16, "isotope": "2H", "quadrupole_coupling_size_MHz": 0.19, "highest_NQR_line_MHz": 0.15}, "H4": {"Vzz_1e21_V_per_m2": 2.7, "asymmetry": 0.19, "isotope": "2H", "quadrupole_coupling_size_MHz": 0.187, "highest_NQR_line_MHz": 0.149}, "H5": {"Vzz_1e21_V_per_m2": 3.3, "asymmetry": 0.12, "isotope": "2H", "quadrupole_coupling_size_MHz": 0.228, "highest_NQR_line_MHz": 0.178}, "H6": {"Vzz_1e21_V_per_m2": 3.56, "asymmetry": 0.15, "isotope": "2H", "quadrupole_coupling_size_MHz": 0.246, "highest_NQR_line_MHz": 0.194}, "H7": {"Vzz_1e21_V_per_m2": 3.03, "asymmetry": 0.12, "isotope": "2H", "quadrupole_coupling_size_MHz": 0.209, "highest_NQR_line_MHz": 0.163}, "H8": {"Vzz_1e21_V_per_m2": 3.39, "asymmetry": 0.13, "isotope": "2H", "quadrupole_coupling_size_MHz": 0.234, "highest_NQR_line_MHz": 0.183}, "H9": {"Vzz_1e21_V_per_m2": 2.9, "asymmetry": 0.07, "isotope": "2H", "quadrupole_coupling_size_MHz": 0.2, "highest_NQR_line_MHz": 0.154}, "H10": {"Vzz_1e21_V_per_m2": 2.83, "asymmetry": 0.03, "isotope": "2H", "quadrupole_coupling_size_MHz": 0.196, "highest_NQR_line_MHz": 0.148}, "Ni": {"Vzz_1e21_V_per_m2": 2.6, "asymmetry": 0.51, "isotope": "61Ni", "quadrupole_coupling_size_MHz": 10.2, "highest_NQR_line_MHz": 5.31}, "C1": {"Vzz_1e21_V_per_m2": -3.62, "asymmetry": 0.8}, "C2": {"Vzz_1e21_V_per_m2": 3.56, "asymmetry": 0.25}, "C3": {"Vzz_1e21_V_per_m2": 1.65, "asymmetry": 0.27}, "C4": {"Vzz_1e21_V_per_m2": -2.83, "asymmetry": 0.85}, "C5": {"Vzz_1e21_V_per_m2": 4.13, "asymmetry": 0.08}, "C6": {"Vzz_1e21_V_per_m2": 1.94, "asymmetry": 0.51}, "O1": {"Vzz_1e21_V_per_m2": -12.8, "asymmetry": 0.57, "isotope": "17O", "quadrupole_coupling_size_MHz": 7.93, "highest_NQR_line_MHz": 2.25}, "O2": {"Vzz_1e21_V_per_m2": -11.6, "asymmetry": 0.83, "isotope": "17O", "quadrupole_coupling_size_MHz": 7.2, "highest_NQR_line_MHz": 1.96}, "O3": {"Vzz_1e21_V_per_m2": -14.6, "asymmetry": 0.59, "isotope": "17O", "quadrupole_coupling_size_MHz": 9.01, "highest_NQR_line_MHz": 2.55}, "O4": {"Vzz_1e21_V_per_m2": -13.3, "asymmetry": 0.69, "isotope": "17O", "quadrupole_coupling_size_MHz": 8.22, "highest_NQR_line_MHz": 2.29}, "O5": {"Vzz_1e21_V_per_m2": -11.7, "asymmetry": 0.76, "isotope": "17O", "quadrupole_coupling_size_MHz": 7.25, "highest_NQR_line_MHz": 1.99}, "O6": {"Vzz_1e21_V_per_m2": 12.3, "asymmetry": 0.93, "isotope": "17O", "quadrupole_coupling_size_MHz": 7.62, "highest_NQR_line_MHz": 2.04}}}, "structure": {"cell": {"a": 6.245, "b": 6.957, "c": 10.613, "alpha": 101.79, "beta": 96.65, "gamma": 116.63}, "sites": [["N", "2i", 0.1595, 0.7435, 0.2699], ["H", "2i", 0.0205, 0.1699, 0.5963], ["H", "2i", 0.0487, 0.7539, 0.1946], ["H", "2i", 0.1332, 0.1737, 0.2517], ["H", "2i", 0.2481, 0.8227, 0.8627], ["H", "2i", 0.2527, 0.407, 1.0039], ["H", "2i", 0.2768, 0.7969, 1.0107], ["H", "2i", 0.3507, 0.2827, 0.9043], ["H", "2i", 0.3829, 0.1818, 0.2195], ["H", "2i", 0.3933, 0.389, 0.679], ["H", "2i", 0.4591, 0.3183, 0.4518], ["Ni", "1a", 0, 0, 0], ["C", "2i", 0.1163, 0.7775, 0.3915], ["C", "2i", 0.1951, 0.7954, 0.6283], ["C", "2i", 0.2485, 0.7553, 0.4947], ["C", "2i", 0.3359, 0.6883, 0.2388], ["C", "2i", 0.4308, 0.6972, 0.4683], ["C", "2i", 0.4726, 0.6624, 0.3437], ["O", "2i", 0.0277, 0.8467, 0.6386], ["O", "2i", 0.1989, 0.2727, 0.9292], ["O", "2i", 0.2038, 0.8506, 0.9495], ["O", "2i", 0.2284, 0.1762, 0.1824], ["O", "2i", 0.3213, 0.7747, 0.722], ["O", "2i", 0.3664, 0.668, 0.1215]], "relaxed_in": "r²SCAN+U+rVV10 (U = 2.4 eV on Ni)", "starting_structure": "a measured one from the Crystallography Open Database"}, "ground_state": {"method": "r²SCAN+U+rVV10", "program": "our DFT code", "energy_above_hull_meV_per_atom": 104, "magnetic_order": "ferromagnetic", "kind_of_order_is_decided_in_this_method": false}, "notes_on_the_results": {"notes": ["By Löwdin's projections, N's p orbital along the axis of Vzz holds 1.45 electrons, and the two across it 1.26 each on average. These counts move charge from anions to cations, so they compare only between sites with like neighbours, and to about 0.03 electron. In our tests an imbalance of under 0.2 electron followed the gradient poorly.", "Where the asymmetry is near 1, Vzz's sign and axis say little.", "The remaining notes are on the crystal's structure and ground state.", "The magnetic order is undecided, since the lowest states are too close to rank with confidence."]}, "run_times": {"this_property": ["Our DFT code, r²SCAN+U+rVV10 single point with electric field gradients (47 atoms, 126 k-points, spin-polarised): 2.5 min on 16 vCPUs (Intel Xeon).", "Our DFT code, r²SCAN+U+rVV10 single point (47 atoms, 126 k-points, spin-polarised): 2.1 min on 16 vCPUs (Intel Xeon).", "Together these used 72 vCPU-minutes."]}}